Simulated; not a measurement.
{"material": "amorphous SiO₂/largely crystalline HfO₂ with an oxide layer of 75% Yb and 25% In", "family": "dipole layers between amorphous silica and largely crystalline hafnia", "design": {"dopant": "Yb", "codopant": "In", "share": 25}, "added_cations_1e14_per_cm2": {"In": 1.81, "Yb": 5.44}, "method": "Learned potentials made this structure. NEP89 quenched the two films, and PET-MAD relaxed them, and then, with every mass set to 25 u, melted the middle of the stack at 5000 K, held it at 3200 K for 4.5 ps, cooled it to 1400 K in 9 ps and then to 100 K, and relaxed it. r²SCAN in VASP at 420 eV (PAW, Γ point, dipole correction) then relaxed it for up to 12 steps, towards 0.12 eV/Å. Atoms tagged 0 stayed where the potentials put them, and those tagged 2 moved as one body. A threshold shift is the vacuum step of a blank, which is the same stack with a layer of HfO₂, less this stack's. The learned potential is poor for open 4f shells, so it melted Lu in place of Yb, and only the DFT relaxation tells the two apart. There Yb is trivalent, with its 4f electrons held in the core, so their levels are left out of the gap. Our DFT code has no PAW file of Eu, Gd or Yb with 4f in the core, so VASP calculated these cells. The undoped ones are our DFT code's.", "check_against_measurements": "This method missed its check: for six elements, differences between mean shifts were 0.32 V off, where 0.25 was allowed and predicting no change gives 0.44. That supports a large change's direction, and not its size. The other quantities are unchecked. No measured shift was compared for In. No measured shift was compared for Yb.", "limits": "There is no silicon channel, gate metal or fixed charge, and the layer was put at the interface by hand. The potentials have no explicit long-range electrostatics. PET-MAD's energies favour large dipoles more than r²SCAN's do, so it probably exaggerates differences between layers. The slab's free faces can set its gap. The melt's height is fixed by an assumed volume for each oxide, which the added thickness mostly repeats.", "note": "This is one small glass. Its step scatters from glass to glass by 0.6 to 1.2 V, depending on the layer, so only the mean of many is a prediction. A state's shares are of its weight inside VASP's PAW spheres, and another division would give other shares.", "zero_of_the_shifts": "The blank only adds HfO₂ to HfO₂, which should shift nothing, yet its vacuum step lies 0.26 ± 0.05 V from that of the stack with no layer, for an unknown cause. So the zero of these shifts is unsure by about that much, and those from the blank were mostly more negative than the measured ones. This layer's mean shift is negative from the blank and positive from the stack with no layer, so the calculation doesn't show which way it moves a threshold.", "threshold_shift_of_all_cells_V": {"mean": -0.165, "standard_error": 0.072, "cells": 125, "mean_from_the_stack_with_no_layer": 0.103}, "r2SCAN": {"vacuum_step_hafnia_less_silica_eV": -0.972, "slab_gap_eV": 3.389, "highest_filled_state_shares": {"O": 0.9, "Si": 0.0, "Hf": 0.02, "Yb": 0.08, "In": 0.0}, "lowest_empty_state_shares": {"O": 0.36, "Si": 0.01, "Hf": 0.15, "Yb": 0.03, "In": 0.45}, "threshold_shift_V": 0.176, "largest_force_left_eV_per_angstrom": 0.832, "dopants": {"In": {"effective_coordination_number": 5.11, "oxygen_bond_angstrom": 2.186, "share_of_its_oxygens_on_Si": 0.55, "share_of_its_oxygens_on_Hf": 0.55}, "Yb": {"effective_coordination_number": 5.31, "oxygen_bond_angstrom": 2.22, "share_of_its_oxygens_on_Si": 0.56, "share_of_its_oxygens_on_Hf": 0.48}}, "Si_O_Si_bridges": 38, "oxygens_on_one_Si": 20, "O_O_bonds": 0}, "structure_from_the_learned_potentials": {"cell_angstrom": [10.5, 10.5, 29.0], "elements": "O Si O O Si O O O Si O O O Si Si O O Si O O Si Si Si O O O O O O O Si Si O O Si O Si Si O Si O O O O O O O Si O O Si O Si O Si O Si O O O Si O O O Si O O Si Si O O O O O O Hf O O Hf O Hf O Hf O O Hf O O O O O O Hf O O Hf Hf O O Hf O Hf O O O O O O Hf Hf Hf O Hf O Hf Hf O Hf O O O O Hf O O O Hf Hf O O Hf O O O Hf O O Hf O O O Hf O O O O Yb O Yb Yb Yb O O O Yb In O In O O Yb O O O O", "tags": "11101001111001111000000001101101110011010000100011111010011010010000101122212222121121212211212111112211211111222112112211221221122212111222122111111111111111111111", "positions_angstrom": [[0.296, 9.518, 13.201], [9.314, 9.385, 12.571], [5.931, 6.103, 9.487], [5.727, 4.44, 7.579], [2.869, 8.137, 11.172], [9.86, 3.636, 6.18], [4.069, 10.345, 7.918], [7.493, 7.69, 10.57], [8.478, 1.902, 12.974], [6.966, 3.983, 10.049], [3.176, 7.502, 12.619], [3.89, 1.062, 5.576], [5.192, 7.603, 6.364], [5.561, 2.109, 11.425], [1.0, 4.825, 10.386], [3.284, 5.685, 9.314], [1.673, 5.999, 9.526], [2.062, 2.992, 5.928], [9.553, 6.292, 6.338], [6.739, 4.906, 8.737], [4.602, 10.347, 6.373], [10.162, 10.208, 6.805], [0.714, 2.523, 8.116], [4.682, 3.587, 5.491], [3.867, 2.398, 7.834], [7.289, 2.305, 11.757], [0.597, 1.138, 10.481], [0.279, 1.008, 6.008], [9.001, 2.435, 9.522], [8.451, 8.603, 9.692], [3.622, 2.554, 6.215], [1.654, 7.383, 10.403], [4.872, 3.514, 11.966], [7.334, 7.507, 14.342], [6.201, 0.14, 6.54], [4.479, 6.776, 9.207], [3.564, 6.384, 18.428], [9.384, 5.273, 14.01], [4.22, 1.172, 8.86], [3.039, 1.204, 9.924], [7.399, 4.626, 5.603], [4.439, 8.884, 5.666], [8.222, 4.952, 8.05], [5.248, 6.187, 5.569], [5.494, 1.579, 9.848], [1.017, 6.368, 8.045], [5.783, 4.693, 5.987], [9.318, 7.638, 8.673], [9.961, 0.44, 15.789], [0.169, 5.974, 14.785], [2.39, 9.661, 11.303], [2.05, 0.726, 11.075], [8.527, 8.087, 13.285], [8.778, 4.847, 6.504], [4.978, 1.116, 12.524], [7.301, 9.563, 7.043], [8.658, 9.953, 6.264], [8.557, 0.303, 13.036], [0.302, 4.891, 16.03], [10.303, 7.266, 7.429], [9.58, 2.687, 12.021], [10.142, 0.188, 8.36], [4.367, 7.405, 7.734], [8.397, 3.293, 10.762], [7.586, 9.566, 8.646], [0.325, 8.695, 6.775], [10.347, 1.604, 9.127], [0.586, 2.57, 6.5], [8.797, 4.83, 11.269], [6.732, 8.081, 6.641], [9.282, 9.351, 10.92], [4.262, 7.924, 10.319], [8.539, 9.333, 21.494], [5.04, 6.61, 21.693], [1.54, 8.084, 23.079], [3.412, 5.458, 19.8], [3.282, 1.688, 23.503], [10.286, 0.248, 21.973], [5.033, 4.08, 21.497], [10.286, 5.496, 21.98], [6.632, 7.736, 19.786], [5.042, 8.083, 23.084], [1.774, 1.624, 16.565], [1.178, 3.598, 17.961], [6.788, 0.246, 21.98], [2.221, 1.51, 12.471], [6.785, 1.686, 23.508], [6.774, 10.455, 19.87], [10.29, 9.379, 23.446], [1.538, 6.609, 21.691], [9.117, 10.328, 18.165], [8.327, 3.732, 19.157], [1.536, 1.36, 21.687], [7.751, 6.617, 15.652], [8.534, 2.832, 23.084], [3.712, 2.577, 13.51], [3.584, 0.051, 19.878], [2.668, 10.129, 14.746], [8.43, 4.274, 15.699], [6.522, 3.978, 15.732], [1.534, 2.832, 23.08], [6.793, 9.379, 23.456], [8.393, 5.153, 17.671], [8.424, 2.658, 14.366], [3.289, 6.94, 23.503], [0.26, 7.427, 15.438], [3.98, 3.066, 17.428], [4.882, 3.978, 19.337], [2.241, 3.673, 16.192], [5.793, 2.373, 16.55], [10.286, 1.685, 23.504], [3.287, 5.497, 21.978], [8.538, 6.61, 21.692], [3.083, 1.255, 18.325], [1.08, 3.05, 19.802], [8.536, 1.363, 21.691], [10.27, 1.393, 17.555], [10.256, 4.909, 19.78], [3.292, 9.382, 23.454], [10.291, 6.937, 23.507], [9.139, 7.41, 18.578], [8.213, 9.041, 19.406], [5.045, 9.33, 21.498], [5.038, 1.359, 21.694], [6.792, 5.095, 19.787], [8.54, 8.083, 23.081], [6.787, 5.495, 21.981], [5.025, 5.7, 17.92], [1.705, 2.951, 14.38], [3.287, 0.246, 21.977], [6.777, 4.128, 23.458], [1.544, 9.331, 21.493], [3.241, 2.725, 19.767], [5.034, 2.834, 23.082], [6.716, 0.732, 16.101], [1.214, 1.046, 19.001], [5.117, 9.364, 19.274], [8.528, 4.082, 21.5], [6.791, 6.936, 23.509], [1.534, 4.081, 21.497], [7.003, 6.639, 18.116], [10.279, 4.128, 23.454], [3.282, 4.131, 23.455], [6.436, 2.855, 18.558], [6.609, 8.858, 14.827], [8.142, 9.814, 16.196], [4.453, 1.711, 15.115], [7.055, 6.008, 11.485], [1.891, 8.288, 14.267], [1.07, 0.888, 14.473], [3.715, 4.351, 14.751], [6.34, 6.547, 13.406], [3.82, 7.783, 15.266], [4.718, 9.89, 15.457], [0.151, 5.986, 17.993], [3.852, 7.915, 18.71], [0.189, 4.65, 12.261], [2.275, 6.029, 17.495], [1.312, 5.862, 13.612], [4.273, 6.248, 14.052], [9.698, 2.307, 19.566], [8.908, 2.848, 17.141], [4.515, 0.028, 17.526], [6.891, 8.688, 17.638]]}, "structure_after_r2SCAN": {"cell_angstrom": [10.5, 10.5, 29.0], "elements": "O Si O O Si O O O Si O O O Si Si O O Si O O Si Si Si O O O O O O O Si Si O O Si O Si Si O Si O O O O O O O Si O O Si O Si O Si O Si O O O Si O O O Si O O Si Si O O O O O O Hf O O Hf O Hf O Hf O O Hf O O O O O O Hf O O Hf Hf O O Hf O Hf O O O O O O Hf Hf Hf O Hf O Hf Hf O Hf O O O O Hf O O O Hf Hf O O Hf O O O Hf O O Hf O O O Hf O O O O Yb O Yb Yb Yb O O O Yb In O In O O Yb O O O O", "tags": "11101001111001111000000001101101110011010000100011111010011010010000101122212222121121212211212111112211211111222112112211221221122212111222122111111111111111111111", "positions_angstrom": [[-0.072, 9.677, 13.207], [8.99, 9.562, 12.513], [5.951, 6.135, 9.457], [5.727, 4.44, 7.579], [2.76, 8.032, 11.288], [9.86, 3.636, 6.18], [4.069, 10.345, 7.918], [7.623, 7.544, 10.586], [8.157, 1.976, 12.926], [6.996, 4.006, 10.038], [2.888, 7.526, 12.809], [3.89, 1.062, 5.576], [5.192, 7.603, 6.364], [5.458, 2.263, 11.303], [1.123, 4.648, 10.248], [3.316, 5.643, 9.222], [1.715, 5.92, 9.472], [2.062, 2.992, 5.928], [9.553, 6.292, 6.338], [6.739, 4.906, 8.737], [4.602, 10.347, 6.373], [10.162, 10.208, 6.805], [0.714, 2.523, 8.116], [4.682, 3.587, 5.491], [3.867, 2.398, 7.834], [7.137, 2.323, 11.613], [0.585, 1.122, 10.464], [0.279, 1.008, 6.008], [8.979, 2.396, 9.471], [8.417, 8.575, 9.682], [3.622, 2.554, 6.215], [1.62, 7.231, 10.44], [4.766, 3.718, 11.665], [6.599, 7.977, 13.844], [6.201, 0.14, 6.54], [4.479, 6.776, 9.207], [2.801, 7.062, 17.557], [8.189, 5.861, 13.639], [4.22, 1.172, 8.86], [3.049, 1.117, 9.931], [7.399, 4.626, 5.603], [4.439, 8.884, 5.666], [8.222, 4.952, 8.05], [5.248, 6.187, 5.569], [5.488, 1.614, 9.784], [1.017, 6.368, 8.045], [5.783, 4.693, 5.987], [9.318, 7.638, 8.673], [9.34, 1.099, 15.229], [-0.881, 6.375, 14.276], [2.261, 9.578, 11.314], [2.013, 0.638, 11.034], [8.094, 8.379, 13.257], [8.778, 4.847, 6.504], [4.778, 1.402, 12.46], [7.301, 9.563, 7.043], [8.658, 9.953, 6.264], [8.061, 0.362, 13.038], [-0.634, 5.041, 15.267], [10.303, 7.266, 7.429], [9.42, 2.463, 12.027], [10.142, 0.188, 8.36], [4.367, 7.405, 7.734], [8.389, 3.224, 10.723], [7.586, 9.566, 8.646], [0.325, 8.695, 6.775], [10.347, 1.604, 9.127], [0.586, 2.57, 6.5], [8.907, 4.702, 11.238], [6.732, 8.081, 6.641], [9.073, 9.516, 10.884], [4.153, 7.831, 10.402], [7.628, 10.046, 20.811], [4.128, 7.324, 21.01], [0.629, 8.798, 22.396], [2.548, 6.167, 18.968], [2.37, 2.402, 22.82], [9.375, 0.961, 21.29], [4.121, 4.794, 20.814], [9.375, 6.21, 21.297], [5.69, 8.45, 19.096], [4.13, 8.797, 22.401], [1.072, 2.323, 15.984], [0.467, 4.426, 17.344], [5.876, 0.96, 21.297], [2.14, 1.505, 12.394], [5.874, 2.399, 22.825], [5.886, 11.135, 19.212], [9.378, 10.093, 22.763], [0.626, 7.323, 21.008], [8.363, 10.894, 17.546], [7.465, 4.374, 18.627], [0.625, 2.074, 21.004], [6.497, 7.128, 15.261], [7.622, 3.546, 22.401], [3.404, 2.952, 13.091], [2.629, 0.664, 19.23], [2.05, 10.265, 14.854], [7.56, 4.604, 15.226], [5.618, 4.345, 15.159], [0.622, 3.545, 22.397], [5.881, 10.093, 22.773], [7.582, 5.69, 17.054], [7.799, 3.014, 14.024], [2.378, 7.654, 22.82], [-0.715, 7.601, 15.382], [3.233, 3.711, 16.86], [4.015, 4.67, 18.664], [1.474, 4.253, 15.521], [5.087, 2.682, 16.213], [9.374, 2.399, 22.821], [2.376, 6.21, 21.295], [7.627, 7.324, 21.009], [2.296, 1.95, 17.72], [0.281, 3.769, 19.128], [7.625, 2.076, 21.008], [9.412, 1.972, 17.006], [9.38, 5.622, 19.114], [2.38, 10.096, 22.772], [9.379, 7.651, 22.824], [8.138, 8.027, 17.944], [7.282, 9.706, 18.745], [4.133, 10.044, 20.815], [4.126, 2.072, 21.011], [5.91, 5.797, 19.126], [7.629, 8.797, 22.398], [5.875, 6.209, 21.298], [4.25, 6.304, 17.132], [1.082, 3.398, 13.646], [2.375, 0.96, 21.294], [5.866, 4.842, 22.775], [0.632, 10.045, 20.81], [2.396, 3.387, 19.164], [4.122, 3.548, 22.4], [6.104, 1.219, 15.466], [0.405, 1.783, 18.346], [4.222, 10.006, 18.694], [7.616, 4.796, 20.817], [5.88, 7.65, 22.826], [0.622, 4.794, 20.814], [6.232, 7.298, 17.458], [9.368, 4.842, 22.771], [2.371, 4.845, 22.772], [5.596, 3.458, 18.121], [5.944, 9.388, 14.154], [7.544, 10.318, 15.473], [3.707, 2.118, 14.783], [7.1, 5.896, 11.557], [1.529, 8.277, 14.449], [0.71, 1.13, 14.134], [3.013, 4.776, 14.227], [5.77, 6.964, 12.878], [3.53, 8.159, 15.274], [4.198, 10.247, 15.151], [-0.75, 6.571, 17.237], [2.998, 8.594, 17.977], [0.311, 4.576, 12.102], [1.597, 6.687, 16.48], [0.311, 6.449, 13.204], [4.307, 6.436, 14.459], [8.918, 3.001, 19.004], [7.883, 3.279, 16.724], [3.958, 0.886, 17.09], [6.065, 9.375, 16.926]]}, "run_times": ["melt and quench of 2 cells with the learned potential PET-MAD, 64 runs (164 atoms): 4,088 to 6,541 s each on 4 vCPUs (AMD EPYC).", "r²SCAN relaxation in VASP, 127 runs (164 atoms): 902 to 9,894 s each on 16 vCPUs (AMD EPYC, Intel Xeon).", "HSE06 single point in VASP, 4 runs (164 atoms): 1,234 to 2,274 s each on 16 vCPUs (AMD EPYC).", "r²SCAN relaxation in VASP, with no result as it passed its time limit: 24,004 s on 16 vCPUs (AMD EPYC)."]}